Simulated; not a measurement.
{"formula": "ZrIr", "space_group": "Cmcm", "property": "electric field gradients and quadrupole couplings", "method": {"name": "r²SCAN", "program": "dft", "known_error": "These runs use's own PAW data, which differ from the ground state's."}, "notes": ["The gradients are for atoms at rest. Vzz is the tensor's principal value of largest size. A coupling is the size of eQVzz/h, for the isotope's tabulated quadrupole moment Q (Stone, IAEA, INDC(NDS)-0833, 2021). A site's number counts its element's sites in the structure's order.", "Spin–orbit coupling is left out, which can move the gradients at and beside Ir. In our tests it moved some heavy elements' by next to nothing, and Bi's in Bi₂Se₃ by over half."], "caution": "Some of these results are doubtful; see the notes after them.", "values": {"sites": {"Zr1": {"Vzz_1e21_V_per_m2": 3.2, "asymmetry": 0.52, "isotope": "91Zr", "quadrupole_coupling_size_MHz": 13.6, "highest_NQR_line_MHz": 3.89}, "Zr2": {"Vzz_1e21_V_per_m2": -1.88, "asymmetry": 0.49, "isotope": "91Zr", "quadrupole_coupling_size_MHz": 8.01, "highest_NQR_line_MHz": 2.31}, "Ir1": {"Vzz_1e21_V_per_m2": 17.1, "asymmetry": 0.77, "Vzz_axis": "along a", "isotope": "191Ir", "quadrupole_coupling_size_MHz": 337, "highest_NQR_line_MHz": 184}, "Ir2": {"Vzz_1e21_V_per_m2": 21.6, "asymmetry": 0.29, "Vzz_axis": "along a", "isotope": "191Ir", "quadrupole_coupling_size_MHz": 426, "highest_NQR_line_MHz": 216}}}, "structure": {"cell": {"a": 3.412, "b": 19.724, "c": 4.35}, "sites": [["Zr", "4c", 0, 0.0611, 0.25], ["Zr", "4c", 0, 0.8049, 0.25], ["Ir", "4c", 0, 0.4436, 0.25], ["Ir", "4c", 0, 0.6679, 0.25]], "relaxed_in": "r²SCAN", "starting_structure": "a calculated one from the Materials Project"}, "ground_state": {"method": "r²SCAN", "program": "dft", "energy_above_hull_meV_per_atom": 0, "magnetic_order": "none"}, "notes_on_the_results": {"notes": ["By Löwdin's projections in the DFT code, Ir1's d orbitals hold 8.04 electrons, and dxy + dx²−y² − (dxz + dyz)/2 − dz² is −0.07, with z along the axis of Vzz; Ir2's d orbitals hold 8.03 electrons, and dxy + dx²−y² − (dxz + dyz)/2 − dz² is −0.05, with z along the axis of Vzz. These counts move charge from anions to cations, so they compare only between sites with like neighbours, and to about 0.03 electron. A positive imbalance makes Vzz more positive, but uneven p orbitals, which aren't counted, often outweigh it.", "The gradient at Ir1 and Ir2 is less sure than the known error says.", "At Zr1 and Zr2, a coarser mesh of k-points may change the gradient by up to a quarter, or by 0.04 × 10²¹ V/m² where it is small."]}, "run_times": {"this_property": ["r²SCAN single point with electric field gradients (8 atoms, 2,750 k-points): 2.0 min on 4 vCPUs (Intel Xeon).", "r²SCAN single point with electric field gradients on a coarser k-mesh as a check (8 atoms, 1,280 k-points): 55 s on 4 vCPUs (Intel Xeon).", "r²SCAN single point (8 atoms, 640 k-points): 15 s on 4 vCPUs (AMD EPYC).", "Together these used 13 vCPU-minutes."]}}